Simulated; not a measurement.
{"kind": "a ferroelectric domain wall in a random alloy", "material": "Zn₀.₉₁₇Cd₀.₀₈₃O", "phase": "wurtzite (P6₃mc), whose non-polar parent has flat hexagonal layers. That phase is assumed, and needn't be the stable one, nor switch in practice", "condition": "on its own relaxed lattice", "wall": "180° wall on (11-20), the armchair inversion boundary", "method": "Plane-wave PAW DFT at 0 K, with no applied field and no zero-point energy, in the DFT code, whose builds are named with the runs below. The main method is r²SCAN+rVV10, on whose forces the structures were relaxed. The periodic cell has 240 sites and two walls, and is 24 Å long. It holds one random arrangement (number 1), with the guests spread evenly over the planes, and its lattice is the single domain's, relaxed in the host's shape. The wall's energy is the mean of four walls, from two cells in which the domains have changed places, so that the alloy's local preference for either domain cancels. One wall was then put at four places, 1.6 Å apart, which climbing elastic bands join, with the wall held flat, so that all the rows of atoms in one plane reverse together. A wall that moves row by row meets lower barriers. The learned potential PET-MAD proposed starts and steps. It relaxed 6 shaken copies of each single domain, 11 of each place of the wall and several starting paths for each band, and DFT tried the lowest. A copy of a single domain in which a row had reversed wasn't counted, though in a rich alloy one can be lower. The values in r²SCAN, PBEsol, LDA and HSE06 are single points on the main method's structures, stretched as each one's lattice of the pure host is, which tend to agree better than separate relaxations would. In a rich alloy the pure host's stretch leaves the other methods under stress. The DFT code's energies are on a shifted 2×2×1 k-mesh, at a cutoff of 540 eV (510 in HSE06). Its search for lower electronic states was on for each of those points, which were closed shells, without spin.", "numerical_checks": "One arrangement in a small cell is only a sample. Along one series of AlScN the wall's energy strayed from a smooth trend by up to about 20%. Barriers hold only for the cell that is named, since in AlN eight lone defects' effects on one changed by 100% of their mean size, on average, in a cell of twice the area.", "series": ["The 180° wall on (11-20), the armchair inversion boundary, in ZnO alloyed with Cd, in arrangement 1, changing the share of its Zn that is replaced", "The 180° wall on (11-20), the armchair inversion boundary, in ZnO with about 8% of its Zn replaced, in arrangement 1, changing the guests"], "lab_check": "No measured barrier or binding energy was found, nor any directly measured wall energy, so those are unchecked. The main method met five of six marks on walls' structure and gap, which were set beforehand. At GaN's (10-10) wall one domain's Ga layers lie 7.5 pm along c from the other's N layers, against a measured 8 ± 1 (7% less), and the wall expands by 4.7 pm, against 0 ± 4, which is the miss (1.7% of the planes' spacing; Labat et al., doi:10.1021/acsnano.5b03857). That plane is lower than (11-20), as is seen. The gap there is unchanged within 0.4%, where luminescence suggests a fall of 0.55% (arXiv:1607.04036). That met its mark only barely, so small changes of a gap shouldn't be trusted. In GaN with 31% Sc, the steps between facing columns are 2% larger for the metals, and 15% smaller for N, than those imaged in a film that its authors modelled at that share (arXiv:2312.08645).", "wall_energy_mJ_per_m2": {"r²SCAN+rVV10": 202, "r²SCAN": 182, "PBEsol": 176, "LDA": 204, "HSE06": 158}, "mean_barrier_of_the_three_steps_in_both_directions_mJ_per_m2": {"r²SCAN+rVV10": 131, "r²SCAN": 129, "PBEsol": 128, "LDA": 143, "HSE06": 129}, "agreement": "The methods agree on the sign of the wall's energy, and span 23% of the largest value. The methods agree on the sign of the mean barrier to one step of the wall, and span 10% of the largest value.", "frame": "The wall lies in the xy plane, with the domain A above it and B below, and a step moves it upwards, so that B grows. From the non-polar parent, A's cations are shifted against its anions towards +x, and B's towards −x, and at a 90° wall both towards +z as well. A row is a line of atoms along x.", "steps": [{"band": 1, "cations_in_the_rows_that_reverse": {"Zn": 8}, "barrier_upwards_and_downwards_eV": {"r²SCAN+rVV10": [1.024, 1.033], "r²SCAN": [1.013, 1.023], "PBEsol": [0.999, 1.01], "LDA": [1.084, 1.096], "HSE06": [1.008, 1.02]}}, {"band": 2, "cations_in_the_rows_that_reverse": {"Zn": 7, "Cd": 1}, "barrier_upwards_and_downwards_eV": {"r²SCAN+rVV10": [0.92, 0.937], "r²SCAN": [0.922, 0.929], "PBEsol": [0.92, 0.923], "LDA": [0.995, 1.001], "HSE06": [0.942, 0.936]}}, {"band": 3, "cations_in_the_rows_that_reverse": {"Zn": 7, "Cd": 1}, "barrier_upwards_and_downwards_eV": {"r²SCAN+rVV10": [0.95, 0.926], "r²SCAN": [0.946, 0.918], "PBEsol": [0.94, 0.917], "LDA": [1.016, 0.996], "HSE06": [0.958, 0.921]}}], "in_r²SCAN+rVV10": {"lattice_Å": {"a": 3.255, "c": 5.238}, "shift_between_the_domains_as_a_share_of_the_pure_host's": 1.006, "wall's_area_in_the_cell_Å2": 118.1, "pure_host's_wall_energy_mJ_per_m2": 213, "bonds_and_charges": {"about": "An ion's neighbours are the counter-ions within 1.27 times the mean of its three shortest bonds.", "in_a_single_domain": {"Zn": {"ions_by_number_of_neighbours": {"4": 110}, "shortest_mean_longest_bond_Å": [1.934, 1.97, 2.003], "least_and_most_Bader_charge": [1.28, 1.3]}, "O": {"least_and_most_Bader_charge": [-1.29, -1.25]}, "Cd": {"ions_by_number_of_neighbours": {"4": 10}, "shortest_mean_longest_bond_Å": [2.148, 2.165, 2.18], "least_and_most_Bader_charge": [1.2, 1.22]}}, "within_2.9_Å_of_the_walls": {"Zn": {"ions_by_number_of_neighbours": {"4": 59}, "shortest_mean_longest_bond_Å": [1.92, 1.968, 2.087], "least_and_most_Bader_charge": [1.28, 1.3]}, "O": {"least_and_most_Bader_charge": [-1.29, -1.25]}, "Cd": {"ions_by_number_of_neighbours": {"4": 5}, "shortest_mean_longest_bond_Å": [2.117, 2.167, 2.281], "least_and_most_Bader_charge": [1.2, 1.22]}}}}, "gap_on_the_k-mesh,_which_misses_Γ,_in_a_single_domain_and_with_the_walls_eV": {"r²SCAN+rVV10": [1.73, 1.76], "HSE06": [2.93, 2.96]}, "structure_in_r²SCAN+rVV10": {"about": "The atoms within 2.9 Å of the plane where the domains were joined, in Å.", "cell": [[10.476, 0.0, 0.0], [0.0, 11.276, 0.0], [-0.002, 2.846, 24.569]], "atoms": ["Zn -0.438 4.604 -2.473", "Zn 2.098 6.492 -2.454", "O 0.128 6.487 -2.431", "O 2.637 4.606 -2.484", "Zn -0.433 10.263 -2.424", "Zn 2.216 0.851 -2.496", "O 0.245 0.830 -2.501", "O 2.825 10.252 -2.487", "Cd 4.813 4.528 -2.450", "Zn 7.517 6.488 -2.477", "O 5.569 6.535 -2.343", "O 8.044 4.598 -2.517", "Zn 4.802 10.306 -2.488", "Zn 7.420 0.852 -2.542", "O 5.443 0.891 -2.513", "O 8.067 10.265 -2.465", "Zn -0.306 1.814 -0.909", "Zn 2.155 3.650 -0.851", "O 0.134 3.698 -0.835", "O 2.780 1.812 -0.877", "Zn -0.371 7.471 -0.826", "Zn 2.243 9.289 -0.883", "O 0.210 9.314 -0.847", "O 2.783 7.420 -0.868", "Zn 4.816 1.760 -0.888", "Zn 7.530 3.675 -0.859", "O 5.527 3.532 -0.676", "O 8.163 1.865 -1.061", "Zn 4.816 7.462 -0.840", "Zn 7.422 9.234 -0.932", "O 5.396 9.300 -0.932", "O 8.092 7.428 -0.877", "Zn 0.262 10.260 0.881", "Zn 2.783 0.820 0.843", "O -0.159 0.876 0.822", "O 2.284 10.220 0.856", "Zn 0.189 4.649 0.889", "Zn 2.829 6.457 0.865", "O -0.353 6.509 0.897", "O 2.217 4.621 0.860", "Zn 5.410 10.157 0.830", "Cd 8.036 0.826 0.814", "O 4.820 0.709 0.749", "O 7.427 10.075 0.836", "Zn 5.521 4.671 0.910", "Zn 8.088 6.488 0.842", "O 4.854 6.485 0.852", "O 7.564 4.616 0.889", "Zn 0.311 7.453 2.471", "Zn 2.873 9.307 2.482", "O -0.377 9.309 2.471", "O 2.284 7.427 2.477", "Zn 0.297 1.799 2.485", "Zn 2.821 3.704 2.474", "O -0.327 3.675 2.511", "O 2.306 1.789 2.494", "Zn 5.444 7.431 2.453", "Zn 8.119 9.291 2.462", "O 4.841 9.299 2.473", "O 7.408 7.475 2.362", "Cd 5.411 1.793 2.510", "Zn 8.169 3.685 2.512", "O 4.776 3.847 2.493", "O 7.586 1.837 2.638"]}, "run_times": ["r²SCAN+rVV10 relaxation of the unit cell, with starts or steps proposed by the learned potential PET-MAD, and its Berry phases (4 atoms): 22 s on 8 vCPUs (AMD EPYC).", "r²SCAN+rVV10 relaxations and elastic bands of a clean wall in the DFT code, with starts or steps proposed by the learned potential PET-MAD (60 atoms): 844 s on 8 vCPUs (AMD EPYC).", "r²SCAN+rVV10 single points, with a search for lower electronic states (60 atoms): 84 s on 8 vCPUs (AMD EPYC).", "r²SCAN+rVV10 relaxations of the alloy's two single domains, in the DFT code, with starts or steps proposed by the learned potential PET-MAD (240 atoms): 392 s on 16 vCPUs (Intel Xeon).", "r²SCAN+rVV10 relaxations of the alloy with the wall at one place, in the DFT code, with starts or steps proposed by the learned potential PET-MAD, 5 runs (240 atoms): 178 to 228 s each on 16 vCPUs (AMD EPYC).", "r²SCAN+rVV10 elastic bands of one step of the wall, in the DFT code, with starts or steps proposed by the learned potential PET-MAD, 3 runs (240 atoms): 1,411 to 2,770 s each on 16 vCPUs (AMD EPYC, Intel Xeon).", "r²SCAN+rVV10 single points, with a search for lower electronic states (240 atoms): 2,423 s on 16 vCPUs (Intel Xeon).", "r²SCAN relaxation of the unit cell, with starts or steps proposed by the learned potential PET-MAD, and its Berry phases (4 atoms): 23 s on 8 vCPUs (AMD EPYC).", "r²SCAN single points, with a search for lower electronic states (240 atoms): 490 s on 16 vCPUs (AMD EPYC).", "PBEsol relaxation of the unit cell, with starts or steps proposed by the learned potential PET-MAD, and its Berry phases (4 atoms): 19 s on 8 vCPUs (AMD EPYC).", "PBEsol single points, with a search for lower electronic states (240 atoms): 589 s on 16 vCPUs (AMD EPYC).", "LDA relaxation of the unit cell, with starts or steps proposed by the learned potential PET-MAD, and its Berry phases (4 atoms): 22 s on 8 vCPUs (AMD EPYC).", "LDA single points, with a search for lower electronic states (240 atoms): 595 s on 16 vCPUs (AMD EPYC).", "HSE06 relaxation of the unit cell, with starts or steps proposed by the learned potential PET-MAD (4 atoms): 25 s on 8 vCPUs (AMD EPYC).", "HSE06 single points, with a search for lower electronic states (240 atoms): 14,240 s on 32 vCPUs (AMD EPYC)."]}